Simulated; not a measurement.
{"material": "amorphous SiO₂/largely crystalline HfO₂ with an oxide layer of 50% La and 50% Mg", "family": "dipole layers between amorphous silica and largely crystalline hafnia", "design": {"dopant": "La", "codopant": "Mg", "share": 50}, "added_cations_1e14_per_cm2": {"La": 3.63, "Mg": 3.63}, "method": "Learned potentials made this structure. NEP89 quenched the two films, and PET-MAD relaxed them, and then, with every mass set to 25 u, melted the middle of the stack at 5000 K, held it at 3200 K for 4.5 ps, cooled it to 1400 K in 9 ps and then to 100 K, and relaxed it. r²SCAN at 500 eV (PAW, Γ point, dipole correction) then relaxed it for up to 12 steps, towards 0.12 eV/Å. Atoms tagged 0 stayed where the potentials put them, and those tagged 2 moved as one body. The undoped stacks' and crystalline oxides' values were calculated beforehand in the DFT code, with the same PAW files. A threshold shift is the vacuum step of a blank, which is the same stack with a layer of HfO₂, less this stack's.", "check_against_measurements": "This method missed its check: for six elements, differences between mean shifts were 0.32 V off, where 0.25 was allowed and predicting no change gives 0.44. That supports a large change's direction, and not its size. The other quantities are unchecked.", "limits": "There is no silicon channel, gate metal or fixed charge, and the layer was put at the interface by hand. The potentials have no explicit long-range electrostatics. PET-MAD's energies favour large dipoles more than r²SCAN's do, so it probably exaggerates differences between layers. The slab's free faces can set its gap. The melt's height is fixed by an assumed volume for each oxide, which the added thickness mostly repeats.", "note": "This is one small glass. Its step scatters from glass to glass by 0.6 to 1.2 V, depending on the layer, so only the mean of many is a prediction. A state's shares are as the DFT code divides it among the atoms, and another division would give other shares.", "zero_of_the_shifts": "The blank only adds HfO₂ to HfO₂, which should shift nothing, yet its vacuum step lies 0.26 ± 0.05 V from that of the stack with no layer, for an unknown cause. So the zero of these shifts is unsure by about that much, and those from the blank were mostly more negative than the measured ones.", "threshold_shift_of_all_cells_V": {"mean": -0.512, "standard_error": 0.077, "cells": 128, "mean_from_the_stack_with_no_layer": -0.247}, "r2SCAN": {"vacuum_step_hafnia_less_silica_eV": -0.568, "slab_gap_eV": 4.282, "highest_filled_state_shares": {"O": 0.93, "Si": 0.0, "Hf": 0.03, "Mg": 0.01, "La": 0.03}, "lowest_empty_state_shares": {"O": 0.4, "Si": 0.0, "Hf": 0.6, "Mg": 0.0, "La": 0.0}, "threshold_shift_V": -0.728, "largest_force_left_eV_per_angstrom": 0.497, "dopants": {"La": {"effective_coordination_number": 5.78, "oxygen_bond_angstrom": 2.447, "share_of_its_oxygens_on_Si": 0.38, "share_of_its_oxygens_on_Hf": 0.71}, "Mg": {"effective_coordination_number": 5.05, "oxygen_bond_angstrom": 2.074, "share_of_its_oxygens_on_Si": 0.44, "share_of_its_oxygens_on_Hf": 0.61}}, "Si_O_Si_bridges": 43, "oxygens_on_one_Si": 10, "O_O_bonds": 0}, "structure_from_the_learned_potentials": {"cell_angstrom": [10.5, 10.5, 29.0], "elements": "O O Si O O O O Si O O O Si O O O Si O Si Si O O O O O O O Si O Si Si O O O Si O O Si O Si O Si O O O O Si O O Si O Si O O O O Si O O Si O O Si Si O O Si Si O Si Si O O O O Hf O O O O O O O O O Hf Hf O Hf Hf O O Hf O Hf O O O Hf O Hf Hf O O O O O O Hf Hf O O O Hf Hf O O Hf O Hf O O Hf O O O Hf O O O O Hf Hf O Hf O O O Hf O O O O Hf Hf Mg O O La O O Mg O O Mg La O O La O Mg O La", "tags": "100010011000011001001011001001101010111110011001111100111000010011110011221211122212221211122112112121212221221112121211222212211112221121112121111111111111111111", "positions_angstrom": [[6.346, 9.028, 10.019], [10.329, 9.98, 5.558], [3.38, 1.358, 6.261], [6.757, 5.049, 8.454], [0.945, 9.397, 9.988], [6.169, 8.656, 5.757], [4.841, 9.188, 7.94], [2.316, 8.987, 10.781], [4.273, 6.265, 12.559], [3.032, 5.545, 5.332], [8.821, 7.913, 5.633], [7.364, 7.682, 6.301], [7.902, 3.769, 6.485], [7.958, 7.074, 10.422], [3.19, 2.154, 10.533], [0.332, 0.782, 6.376], [10.494, 8.426, 7.666], [4.195, 2.075, 9.256], [10.331, 9.633, 8.755], [9.469, 2.91, 8.482], [9.064, 4.678, 10.62], [4.723, 3.605, 9.082], [4.524, 6.077, 9.876], [5.338, 0.929, 9.516], [10.488, 4.592, 6.777], [1.016, 7.548, 5.367], [10.063, 3.695, 9.792], [3.54, 8.05, 5.995], [9.413, 3.357, 6.921], [3.466, 6.145, 11.162], [9.822, 3.169, 13.231], [0.295, 0.471, 7.979], [0.063, 2.521, 10.782], [10.304, 8.426, 6.036], [2.615, 9.67, 12.248], [1.853, 0.997, 5.94], [4.044, 9.945, 13.052], [7.647, 5.934, 12.77], [3.103, 3.219, 11.787], [8.893, 1.188, 14.679], [0.327, 2.238, 12.353], [9.912, 2.078, 6.054], [6.963, 6.157, 5.997], [6.472, 4.763, 10.929], [0.789, 4.62, 9.238], [3.625, 4.202, 6.098], [1.872, 6.428, 7.498], [2.418, 7.358, 10.904], [7.683, 8.328, 9.413], [3.628, 9.504, 10.014], [5.576, 4.879, 9.56], [8.751, 9.348, 13.455], [3.558, 1.579, 7.868], [3.666, 2.724, 5.409], [4.498, 3.249, 12.593], [5.062, 9.82, 9.4], [1.837, 2.751, 12.725], [4.324, 0.111, 5.794], [2.386, 6.914, 6.014], [5.187, 4.408, 6.466], [7.48, 7.823, 7.9], [8.565, 2.746, 14.292], [4.714, 9.126, 6.338], [2.556, 3.998, 7.322], [4.413, 8.585, 13.846], [9.752, 10.458, 14.004], [7.886, 5.627, 11.205], [2.717, 4.699, 11.225], [6.7, 4.818, 6.843], [1.29, 4.928, 7.734], [0.364, 9.815, 15.048], [8.861, 9.465, 9.421], [6.301, 5.675, 23.603], [1.051, 8.429, 21.843], [2.472, 3.196, 18.311], [1.043, 5.702, 21.651], [3.062, 2.536, 16.504], [4.394, 4.214, 18.149], [8.336, 2.177, 18.69], [4.555, 8.431, 21.831], [4.554, 0.456, 21.646], [6.302, 0.425, 23.599], [2.73, 6.938, 19.735], [2.799, 5.677, 23.597], [9.804, 9.549, 22.14], [8.049, 1.712, 23.236], [2.687, 4.461, 19.997], [8.05, 6.961, 23.233], [1.131, 0.363, 19.435], [2.827, 9.598, 19.975], [2.915, 8.24, 16.038], [4.551, 1.714, 23.23], [4.55, 3.18, 21.841], [4.571, 0.339, 19.542], [6.313, 4.796, 19.927], [9.801, 8.114, 23.668], [7.353, 7.104, 18.202], [7.931, 0.382, 19.404], [6.299, 8.116, 23.655], [4.38, 5.687, 19.509], [4.551, 6.966, 23.225], [4.704, 7.204, 18.172], [6.299, 2.866, 23.664], [5.39, 5.605, 14.824], [1.047, 3.177, 21.84], [9.798, 5.672, 23.603], [8.057, 8.426, 21.843], [0.781, 7.915, 15.815], [9.796, 4.296, 22.133], [9.798, 2.864, 23.661], [6.625, 8.055, 15.635], [9.868, 4.539, 20.046], [8.294, 6.002, 19.577], [2.798, 4.297, 22.133], [9.787, 10.157, 19.916], [2.804, 8.116, 23.654], [2.907, 8.29, 18.207], [9.804, 0.424, 23.612], [3.638, 6.771, 14.621], [1.524, 9.84, 17.748], [2.798, 2.865, 23.66], [2.804, 9.548, 22.129], [8.056, 0.45, 21.655], [4.552, 5.701, 21.648], [8.27, 4.68, 18.047], [1.049, 1.712, 23.232], [2.805, 0.424, 23.597], [0.724, 1.994, 18.399], [6.262, 9.655, 20.002], [2.984, 1.6, 19.434], [6.663, 3.355, 18.38], [6.301, 4.297, 22.135], [8.047, 3.173, 21.84], [1.048, 6.963, 23.232], [4.453, 9.85, 17.741], [2.938, 5.151, 15.591], [8.048, 5.7, 21.651], [0.946, 5.946, 19.422], [0.943, 4.521, 17.832], [9.88, 7.115, 19.661], [1.046, 0.454, 21.651], [1.25, 7.18, 17.674], [6.308, 9.549, 22.129], [6.277, 8.598, 17.481], [9.815, 3.39, 18.405], [7.089, 2.902, 13.621], [8.977, 3.761, 15.474], [6.796, 8.326, 13.311], [5.472, 10.354, 12.364], [0.114, 0.707, 12.797], [4.481, 4.097, 16.109], [6.319, 3.563, 16.498], [5.965, 1.684, 19.265], [5.543, 1.692, 13.197], [2.602, 0.4, 15.936], [7.626, 9.991, 17.707], [9.852, 6.545, 15.71], [0.751, 4.72, 15.203], [3.87, 0.726, 14.049], [5.831, 4.737, 13.054], [1.577, 6.872, 14.291], [7.584, 5.691, 15.994]]}, "structure_after_r2SCAN": {"cell_angstrom": [10.5, 10.5, 29.0], "elements": "O O Si O O O O Si O O O Si O O O Si O Si Si O O O O O O O Si O Si Si O O O Si O O Si O Si O Si O O O O Si O O Si O Si O O O O Si O O Si O O Si Si O O Si Si O Si Si O O O O Hf O O O O O O O O O Hf Hf O Hf Hf O O Hf O Hf O O O Hf O Hf Hf O O O O O O Hf Hf O O O Hf Hf O O Hf O Hf O O Hf O O O Hf O O O O Hf Hf O Hf O O O Hf O O O O Hf Hf Mg O O La O O Mg O O Mg La O O La O Mg O La", "tags": "100010011000011001001011001001101010111110011001111100111000010011110011221211122212221211122112112121212221221112121211222212211112221121112121111111111111111111", "positions_angstrom": [[6.339, 9.032, 10.035], [10.329, 9.98, 5.558], [3.38, 1.358, 6.261], [6.757, 5.049, 8.454], [0.94, 9.385, 9.951], [6.169, 8.656, 5.757], [4.841, 9.188, 7.94], [2.292, 8.996, 10.764], [4.358, 6.284, 12.431], [3.032, 5.545, 5.332], [8.821, 7.913, 5.633], [7.364, 7.682, 6.301], [7.902, 3.769, 6.485], [7.903, 7.065, 10.42], [3.176, 2.152, 10.52], [0.332, 0.782, 6.376], [10.494, 8.426, 7.666], [4.193, 2.076, 9.261], [10.331, 9.633, 8.755], [9.469, 2.91, 8.482], [9.032, 4.696, 10.626], [4.723, 3.605, 9.082], [4.495, 6.09, 9.782], [5.334, 0.927, 9.497], [10.488, 4.592, 6.777], [1.016, 7.548, 5.367], [10.034, 3.733, 9.777], [3.54, 8.05, 5.995], [9.413, 3.357, 6.921], [3.465, 6.149, 11.094], [9.74, 3.091, 13.198], [0.295, 0.471, 7.979], [0.038, 2.543, 10.722], [10.304, 8.426, 6.036], [2.484, 9.807, 12.167], [1.853, 0.997, 5.94], [3.878, 10.024, 13.046], [7.53, 5.921, 12.76], [3.056, 3.192, 11.788], [8.665, 1.014, 14.409], [0.249, 2.208, 12.277], [9.912, 2.078, 6.054], [6.963, 6.157, 5.997], [6.431, 4.747, 10.9], [0.76, 4.664, 9.233], [3.625, 4.202, 6.098], [1.872, 6.428, 7.498], [2.411, 7.366, 10.894], [7.678, 8.329, 9.417], [3.643, 9.472, 10.028], [5.558, 4.888, 9.532], [8.575, 9.268, 13.052], [3.558, 1.579, 7.868], [3.666, 2.724, 5.409], [4.373, 3.187, 12.702], [5.054, 9.824, 9.4], [1.738, 2.749, 12.673], [4.324, 0.111, 5.794], [2.386, 6.914, 6.014], [5.187, 4.408, 6.466], [7.48, 7.823, 7.9], [8.453, 2.618, 14.199], [4.714, 9.126, 6.338], [2.556, 3.998, 7.322], [4.156, 8.572, 13.693], [9.564, 10.34, 13.684], [7.836, 5.618, 11.213], [2.742, 4.688, 11.207], [6.7, 4.818, 6.843], [1.29, 4.928, 7.734], [0.136, 9.666, 14.721], [8.853, 9.463, 9.405], [5.718, 5.322, 23.185], [0.468, 8.076, 21.425], [1.844, 2.932, 17.885], [0.459, 5.348, 21.233], [2.095, 2.578, 15.929], [3.909, 3.791, 17.733], [7.75, 1.825, 18.155], [3.972, 8.078, 21.413], [3.97, 0.103, 21.228], [5.718, 0.072, 23.181], [2.191, 6.563, 19.392], [2.215, 5.323, 23.179], [9.22, 9.196, 21.722], [7.466, 1.359, 22.818], [2.14, 4.076, 19.579], [7.467, 6.608, 22.815], [0.525, 0.004, 19.0], [2.267, 9.31, 19.591], [2.586, 8.06, 15.79], [3.968, 1.361, 22.812], [3.966, 2.826, 21.422], [4.068, 0.015, 19.16], [5.737, 4.419, 19.528], [9.218, 7.761, 23.25], [6.911, 6.794, 17.774], [7.374, 0.105, 19.007], [5.716, 7.763, 23.237], [3.854, 5.289, 19.103], [3.967, 6.613, 22.806], [4.225, 6.856, 17.878], [5.715, 2.513, 23.246], [5.131, 5.295, 14.726], [0.464, 2.824, 21.422], [9.215, 5.319, 23.185], [7.474, 8.073, 21.424], [0.496, 7.749, 15.431], [9.213, 3.943, 21.715], [9.214, 2.511, 23.242], [6.208, 7.806, 15.293], [9.24, 4.19, 19.568], [7.69, 5.564, 19.168], [2.214, 3.944, 21.715], [9.212, 9.824, 19.499], [2.221, 7.762, 23.236], [2.428, 7.94, 17.919], [9.221, 0.07, 23.194], [3.437, 6.693, 14.462], [0.922, 9.438, 17.367], [2.215, 2.512, 23.242], [2.221, 9.195, 21.711], [7.473, 0.097, 21.237], [3.969, 5.348, 21.229], [7.495, 4.314, 17.563], [0.466, 1.359, 22.814], [2.222, 0.071, 23.179], [0.131, 1.737, 18.152], [5.717, 9.282, 19.57], [2.536, 1.124, 18.452], [6.013, 2.9, 17.812], [5.718, 3.944, 21.716], [7.464, 2.819, 21.422], [0.464, 6.61, 22.814], [3.997, 9.501, 17.409], [2.684, 5.167, 15.492], [7.465, 5.347, 21.233], [0.356, 5.647, 19.028], [0.355, 4.276, 17.438], [9.272, 6.748, 19.223], [0.463, 0.101, 21.233], [0.82, 6.86, 17.275], [5.724, 9.196, 21.711], [5.802, 8.288, 17.165], [9.161, 3.077, 17.72], [7.035, 2.993, 13.534], [8.856, 3.441, 15.524], [6.526, 8.355, 13.026], [5.344, 10.489, 12.479], [-0.018, 0.661, 12.581], [4.023, 3.823, 15.685], [5.554, 2.549, 15.946], [5.469, 1.376, 19.042], [5.404, 1.757, 13.743], [2.264, 0.243, 15.871], [7.106, 9.71, 17.31], [9.537, 6.435, 15.231], [0.602, 4.536, 14.975], [3.64, 0.707, 14.134], [5.736, 4.65, 12.934], [1.448, 6.728, 13.936], [7.367, 5.619, 15.586]]}, "run_times": ["melt and quench of 2 cells with the learned potential PET-MAD, 64 runs (162 atoms): 2,331 to 4,431 s each on 4 vCPUs (AMD EPYC, Intel Xeon).", "r²SCAN relaxation, 128 runs (162 atoms): 132 to 919 s each on 16 vCPUs (AMD EPYC, Intel Xeon).", "HSE06 single point, 4 runs (162 atoms): 407 to 680 s each on 16 vCPUs (AMD EPYC, Intel Xeon)."]}